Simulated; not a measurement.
{"formula": "Zn2Sn2SbP3", "space_group": "C2", "property": "band gap", "method": {"name": "HSE06, without phonons or spin–orbit coupling, but for the values that name the coupling", "program": "dft", "known_error": "In our tests on 150 semiconductors to which it gave 1 to 4 eV, HSE06 missed the measured gap by 0.3 eV on average, and was up to about 1 eV too narrow in ionic ones."}, "notes": ["The change that spin–orbit coupling makes to the gap is from HSE06 made self-consistent with it.", "In our tests on 16 gaps under 4 eV, HSE06 with the coupling was 0.2 eV narrower than measured on average, and it can be 1 eV narrower in an ionic crystal."], "structure": {"cell": {"a": 12.957, "b": 5.784, "c": 5.799, "beta": 116.56}, "sites": [["Zn", "4c", 0.1353, 0, 0.8619], ["Sn", "4c", 0.1284, 0.5349, 0.3912], ["Sb", "2a", 0, 0.2332, 0], ["P", "2b", 0, 0.7947, 0.5], ["P", "4c", 0.25, 0.2703, 0.7678]], "relaxed_in": "r²SCAN+rVV10", "starting_structure": "a calculated one from the Open Quantum Materials Database"}, "values": {"band_gap_eV": 1.06, "gap_type": "direct", "valence_top_at": "Γ", "conduction_bottom_at": "Γ", "least_direct_gap_eV": 1.06, "band_gap_with_spin_orbit_eV": 0.99, "least_direct_gap_with_spin_orbit_eV": 0.99}, "ground_state": {"method": "r²SCAN+rVV10", "program": "dft", "energy_above_hull_meV_per_atom": 32, "band_gap_eV": 0.68, "band_gap_with_spin_orbit_eV": 0.62, "magnetic_order": "none"}, "run_times": {"this_property": ["HSE06 single point with band energies (8 atoms, 75 k-points, bands at 3 k-points): 18 s on 16 vCPUs (AMD EPYC).", "HSE06 single point (8 atoms, 16 k-points): 9 s on 16 vCPUs (AMD EPYC).", "HSE06+SOC single point (8 atoms, 16 k-points): 27 s on 16 vCPUs (AMD EPYC).", "Together these used 14 vCPU-minutes."]}}